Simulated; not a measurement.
{"formula": "Hg2SO4", "space_group": "P2/c", "property": "relaxed structure and ground state", "method": {"name": "LDA", "program": "dft", "in_general": "The crystal is relaxed with density functional theory in a plane-wave PAW code, using LDA, the local density approximation, with spin. DFT starts from a learned potential's guess (PET-MAD or PET-OMat) where that lies near the starting structure, and from the starting structure too where the guess goes far. A few collinear magnetic orders are tried wherever a moment survives, and the relaxation keeps the starting symmetry unless such an order lowers it. All this is at 0 K, for perfectly ordered crystals, without zero-point energy, spin–orbit coupling, a Hubbard U or long-range dispersion forces.", "caveats": ["Its PAW files were made for PBE, and in tests two programs' LDA formation energies typically differed by 0.01 eV per atom, and by 0.02 in oxides."]}, "structure": {"cell": {"a": 6.231, "b": 4.334, "c": 8.218, "beta": 92.02}, "sites": [["Hg", "4g", 0.3064, 0.057, 0.0229], ["S", "2e", 0, 0.4438, 0.25], ["O", "4g", 0.0022, 0.236, 0.1024], ["O", "4g", 0.1983, 0.3766, 0.7587]], "relaxed_in": "LDA", "starting_structure": "a measured one from the Crystallography Open Database", "before_relaxation": {"space_group": "P2/c", "cell": {"a": 6.277, "b": 4.429, "c": 8.36, "beta": 91.7}, "sites": [["Hg", "4g", 0.3068, 0.0529, 0.0203], ["S", "2e", 0, 0.4326, 0.25], ["O", "4g", 0.0038, 0.228, 0.1058], ["O", "4g", 0.1943, 0.3901, 0.7586]]}}, "values": {"volume_Å3_per_atom": 15.84, "density_g_per_cm3": 7.44, "formation_energy_eV_per_atom": -1.181, "band_gap_eV": 2.03, "least_direct_gap_eV": 2.78, "magnetic_order": "none"}, "measured": ["Measured at 295 K: a = 6.277 Å, b = 4.429 Å, c = 8.360 Å and β = 91.70° (Weil, Acta Crystallographica E, 2014; COD 2239823). The relaxed volume is 4.5% smaller. In the measured cell, the relaxed fractional coordinates put every atom within 0.07 Å of its measured place."], "notes_on_the_results": {"notes": ["Relaxed Hg₂SO₄: space group P2/c, 14 atoms in the primitive cell, 15.84 Å³ per atom, 7.44 g/cm³", "Neighbours: Hg has 4 O (1 at 2.17 and 3 at 2.50 to 2.80 Å) and 1 Hg at 2.50 Å [HgO₄, all to one side, with angles of 69 to 149°; 1 more O at 3.21 Å]. S has 4 O (2 at 1.46 and 2 at 1.51 Å). O1 has 1 S at 1.51 Å and 2 Hg at 2.17 and 2.50 Å. O2 has 1 S at 1.46 Å and 2 Hg at 2.64 and 2.80 Å.", "The strongest bonds, judged by their lengths, form layers, and the shortest contact between those is Hg–O at 2.64 Å. The longer bonds between the layers would make it count as three-dimensional if all were about 0.1 Å shorter, so calling it layered says little about how firmly the layers hold.", "Formation energy: −1.181 eV per atom, from solid Hg (space group R-3m), orthorhombic S₈ (space group Fddd) and O₂ molecules.", "Magnetism: no moments survive from a start with parallel spins.", "Band gap (LDA): 2.03 eV, indirect, from the zone-boundary point k = (0.5, 0.5, 0) to the zone-boundary point k = (0.5, 0, 0). The least direct gap is 2.78 eV, at a point near k = (0.5, 0.06, 0). Here k is in the reciprocal axes of the conventional cell."]}, "run_times": {"this_calculation": ["LDA single point (14 atoms, 48 k-points, spin-polarised): 6 s on 4 vCPUs (AMD EPYC).", "LDA relaxation (14 atoms, 48 k-points, 10 steps): 13 s on 4 vCPUs (AMD EPYC).", "LDA relaxation (14 atoms, 180 k-points, 2 steps): 8 s on 16 vCPUs (AMD EPYC).", "LDA single point with band energies, 3 runs (14 atoms, 48 k-points): from 6 s (bands at 24 k-points) to 11 s (bands at 98 k-points) on 4 vCPUs (AMD EPYC), summing to 24 s.", "Together these used 5.0 vCPU-minutes."]}}